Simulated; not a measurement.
{"formula": "C6H15NO8", "space_group": "P2_1", "property": "Seebeck coefficient against doping and temperature", "of": {"carriers": "holes"}, "method": {"name": "Boltzmann equation at a constant relaxation time, on r²SCAN's bands with spin–orbit coupling and without rVV10", "program": "The DFT code and BoltzTraP2 26.3.1", "known_error": "In our only tests with gaps over 1 eV in r²SCAN, on three oxides and TiCoSb, whose gaps reach 2.2 eV, it fell short of all 14 measured coefficients, typically by a third. Our checks add no k-points between the lines that a note describes, so a value can occasionally be off by several times what they show, above all where many bands cross near an edge, as in a supercell."}, "notes": ["Each mass is that of one parabolic band with as many holes and the same conductivity or Seebeck coefficient.", "The values without an axis are for grains of all orientations side by side. In so low a symmetry the axes are the conductivity's principal ones, which are found anew at each doping and temperature.", "While one sign of carrier conducts, the coefficient depends on how the relaxation time changes with energy, and not on its length. The second set of values has scattering in proportion to the density of states, which in doped crystals missed measurements by more, nearly always falling short, and sometimes had the wrong sign.", "Doping only moves the Fermi level in the static crystal's bands, which is crude at 10²¹ per cm³. Phonon drag and polarons are left out, and whether the crystal can be so doped or so heated isn't calculated.", "The remaining notes are on the crystal's structure and ground state.", "The gap in r²SCAN+rVV10 is typically 20 to 30% too narrow, by our tests."], "caution": "Some of these results are doubtful; see the notes after them.", "structure": {"cell": {"a": 7.382, "b": 7.473, "c": 8.617, "beta": 92.51}, "sites": [["C", "2a", 0.1552, 0, 0.3379], ["C", "2a", 0.2048, 0.1892, 0.2868], ["C", "2a", 0.2917, 0.71, 0.4223], ["C", "2a", 0.2959, 0.6433, 0.9377], ["C", "2a", 0.334, 0.9024, 0.3793], ["C", "2a", 0.3259, 0.8352, 0.8891], ["H", "2a", 0.0552, 0.3545, 0.7391], ["H", "2a", 0.0133, 0.6359, 0.9548], ["H", "2a", 0.0755, 0.0111, 0.4417], ["H", "2a", 0.1252, 0.7165, 0.1127], ["H", "2a", 0.1277, 0.4953, 0.0768], ["H", "2a", 0.1889, 0.8223, 0.6884], ["H", "2a", 0.2457, 0.2467, 0.582], ["H", "2a", 0.2243, 0.116, 0.7263], ["H", "2a", 0.2849, 0.5557, 0.837], ["H", "2a", 0.3145, 0.4579, 0.3576], ["H", "2a", 0.3257, 0.9233, 0.9901], ["H", "2a", 0.3964, 0.9658, 0.4838], ["H", "2a", 0.4107, 0.6004, 0.0122], ["H", "2a", 0.4601, 0.8414, 0.8395], ["H", "2a", 0.4488, 0.3438, 0.7339], ["O", "2a", 0.0552, 0.9098, 0.2187], ["O", "2a", 0.1746, 0.2408, 0.1516], ["O", "2a", 0.189, 0.9002, 0.7809], ["O", "2a", 0.2081, 0.6739, 0.539], ["O", "2a", 0.2355, 0.2433, 0.6962], ["O", "2a", 0.2807, 0.283, 0.3958], ["O", "2a", 0.3485, 0.5922, 0.3251], ["O", "2a", 0.442, 0.9179, 0.2506], ["N", "2a", 0.1291, 0.6203, 0.0266]], "relaxed_in": "r²SCAN+rVV10", "starting_structure": "a measured one from the Crystallography Open Database"}, "values": {"net_doping_per_cm3": [1e+18, 1e+19, 1e+20, 1e+21], "seebeck_coefficient_microvolt_per_K": {"300 K": [765, 566, 367, 163], "600 K": [794, 595, 396, 194], "900 K": [820, 622, 424, 224]}, "seebeck_coefficient_with_scattering_by_density_of_states_microvolt_per_K": {"300 K": [762, 563, 365, 164], "600 K": [812, 614, 415, 217], "900 K": [861, 662, 464, 269]}, "seebeck_coefficient_by_axis_microvolt_per_K": {"best conducting": {"300 K": [761, 563, 364, 158], "600 K": [790, 592, 393, 190], "900 K": [820, 622, 423, 224]}, "second": {"300 K": [817, 618, 419, 215], "600 K": [820, 621, 422, 217], "900 K": [826, 627, 428, 225]}, "third": {"300 K": [722, 523, 324, 116], "600 K": [764, 565, 367, 164], "900 K": [809, 610, 412, 216]}}, "conductivity_over_relaxation_time_1e18_per_ohm_m_s": {"300 K": [0.0024, 0.024, 0.24, 2.1], "600 K": [0.0014, 0.014, 0.14, 1.3], "900 K": [0.0011, 0.011, 0.11, 0.98]}, "conductivity_over_relaxation_time_by_axis_1e18_per_ohm_m_s": {"best conducting": {"300 K": [0.0058, 0.058, 0.57, 5.1], "600 K": [0.0033, 0.033, 0.33, 3.0], "900 K": [0.0025, 0.025, 0.24, 2.3]}, "second": {"300 K": [0.00086, 0.0086, 0.086, 0.87], "600 K": [0.00071, 0.0071, 0.071, 0.69], "900 K": [0.00057, 0.0057, 0.056, 0.54]}, "third": {"300 K": [0.0006, 0.006, 0.058, 0.45], "600 K": [0.00027, 0.0027, 0.026, 0.22], "900 K": [0.00018, 0.0018, 0.018, 0.16]}}, "fermi_level_below_the_valence_band_top_eV": {"300 K": [-0.19, -0.13, -0.07, -0.01], "600 K": [-0.42, -0.3, -0.18, -0.05], "900 K": [-0.65, -0.47, -0.3, -0.11]}, "conductivity_mass_in_electron_masses": {"300 K": [12, 12, 12, 13], "600 K": [20, 20, 20, 22], "900 K": [26, 26, 27, 29]}, "seebeck_mass_in_electron_masses": {"300 K": [8.2, 8.2, 8.0, 6.9], "600 K": [5.1, 5.1, 5.0, 4.5], "900 K": [4.2, 4.2, 4.2, 3.9]}, "highest_power_factor_over_relaxation_time_1e10_W_per_m_K2_s": {"300 K": 5.9, "600 K": 4.9, "900 K": 4.9}, "doping_at_that_power_factor_per_cm3": {"300 K": 7e+20, "600 K": 9e+20, "900 K": 1e+21}, "seebeck_coefficient_at_that_power_factor_microvolt_per_K": {"300 K": 202, "600 K": 204, "900 K": 224}, "gap_of_these_bands_eV": 5.05}, "ground_state": {"method": "r²SCAN+rVV10", "program": "dft", "energy_above_hull_meV_per_atom": 132, "magnetic_order": "none"}, "notes_on_the_results": {"notes": ["The holes are so heavy that they may hop rather than move in bands, which the calculation assumes.", "The bands have a gap of 5.05 eV, against a gap of 5.06 eV without spin–orbit coupling.", "Within 0.3 eV of their top, the valence bands have maxima at the zone-boundary point k = (0, 0.5, 0) (one valley, shared by 2 bands) and at the zone-boundary point k = (0, 0.5, 0) (one valley, shared by 2 bands, 0.18 eV lower). Here k is in the reciprocal axes of the conventional cell. Valleys with a barrier of under 15 meV between them count as one. Where two bands cross, the interpolation can make the crossing look like a valley.", "The sums count the calculated bands' states within 1.2 eV of the band edges, with BoltzTraP2's limit on the Fermi function's argument (fd._FD_XMAX) set to 60. For the second set, our script finds the mean squared velocity at each energy in bins of 0.005 meV, on up to eight randomly shifted k-meshes.", "BoltzTraP2 interpolated the bands from 155 k-points that symmetry leaves distinct, and misses further points near the edges by about 1 meV. The crystal's lattice planes lie up to 8.6 Å apart, so each k-point near a band edge was put on a line of 12 across the zone, at right angles to those planes. As a check, the sums were repeated with lines of half as many, and with a Fourier series that is smoother from one line to the next, each time with other random shifts. That changes the given tables of Seebeck coefficients and conductivities by 1% or less, with a coefficient's size taken as at least 86 μV/K and at most 500.", "The highest power factor is sought among the dopings of 10¹⁷ to 10²¹ per cm³ that give the coefficient the carriers' own sign, and leave the Fermi level within 0.5 eV of the gap. At 900 K it is still rising at one of those limits.", "The remaining notes are on the crystal's structure and ground state.", "Its volume ends 5% smaller than in the measured structure from which it began. The calculation leaves out thermal and zero-point expansion."]}, "run_times": {"this_property": ["r²SCAN single point, 2 runs (60 atoms): 10 s (3×3×3 k-mesh) and 25 s (90 k-points) on 16 vCPUs (AMD EPYC).", "r²SCAN single point with band energies, 2 runs (60 atoms, 3×3×3 k-mesh): 21 s (bands at 33 k-points) and 33 s (bands at 71 k-points) on 16 vCPUs (AMD EPYC).", "r²SCAN+SOC single point with band energies, 2 runs (60 atoms, 3×3×3 k-mesh): 69 s (bands at 32 k-points) and 91 s (bands at 45 k-points) on 16 vCPUs (Intel Xeon).", "r²SCAN+SOC single point with band energies (60 atoms, 3×3×3 k-mesh, bands at 124 k-points): 5.0 min on 16 vCPUs (Intel Xeon).", "BoltzTraP2, band interpolation and Boltzmann transport, 3 runs (60 atoms, 32 bands): from 26 s (79 irreducible k-points) to 49 s (155 irreducible k-points) on 4 vCPUs, summing to 1.7 min.", "BoltzTraP2, band interpolation and search for valleys (60 atoms, 32 bands, 37 irreducible k-points): 2 s on 4 vCPUs (AMD EPYC).", "Together these used 2.5 vCPU-hours."]}}